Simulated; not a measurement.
{"material": "amorphous SiO₂/largely crystalline HfO₂ with an oxide layer of 75% Sm and 25% Ta", "family": "dipole layers between amorphous silica and largely crystalline hafnia", "design": {"dopant": "Sm", "codopant": "Ta", "share": 25}, "added_cations_1e14_per_cm2": {"Sm": 5.44, "Ta": 1.81}, "method": "Learned potentials made this structure. NEP89 quenched the two films, and PET-MAD relaxed them, and then, with every mass set to 25 u, melted the middle of the stack at 5000 K, held it at 3200 K for 4.5 ps, cooled it to 1400 K in 9 ps and then to 100 K, and relaxed it. r²SCAN in our DFT code at 500 eV (PAW, Γ point, dipole correction) then relaxed it for up to 12 steps, towards 0.12 eV/Å. Atoms tagged 0 stayed where the potentials put them, and those tagged 2 moved as one body. The undoped stacks' and crystalline oxides' values were calculated beforehand in our DFT code, with the same PAW files. A threshold shift is the vacuum step of a blank, which is the same stack with a layer of HfO₂, less this stack's. The learned potential is poor for open 4f shells, so it melted Y in place of Sm, and only the DFT relaxation tells the two apart. There Sm is trivalent, with its 4f electrons held in the core, so their levels are left out of the gap.", "check_against_measurements": "This method missed its check: for six elements, differences between mean shifts were 0.32 V off, where 0.25 was allowed and predicting no change gives 0.44. That supports a large change's direction, and not its size. The other quantities are unchecked. No measured shift was compared for Sm.", "limits": "There is no silicon channel, gate metal or fixed charge, and the layer was put at the interface by hand. The potentials have no explicit long-range electrostatics. PET-MAD's energies favour large dipoles more than r²SCAN's do, so it probably exaggerates differences between layers. The slab's free faces can set its gap. The melt's height is fixed by an assumed volume for each oxide, which the added thickness mostly repeats.", "note": "This is one small glass. Its step scatters from glass to glass by 0.6 to 1.2 V, depending on the layer, so only the mean of many is a prediction. A state's shares are as our DFT code divides it among the atoms, and another division would give other shares.", "caution": "Some of these results are doubtful; see the notes after them.", "zero_of_the_shifts": "The blank only adds HfO₂ to HfO₂, which should shift nothing, yet its vacuum step lies 0.26 ± 0.05 V from that of the stack with no layer, for an unknown cause. So the zero of these shifts is unsure by about that much, and those from the blank were mostly more negative than the measured ones.", "threshold_shift_of_all_cells_V": {"mean": -0.351, "standard_error": 0.07, "cells": 128, "mean_from_the_stack_with_no_layer": -0.087}, "r2SCAN": {"vacuum_step_hafnia_less_silica_eV": -2.622, "slab_gap_eV": 3.365, "highest_filled_state_shares": {"Si": 0.03, "O": 0.93, "Hf": 0.0, "Sm": 0.04, "Ta": 0.0}, "lowest_empty_state_shares": {"Si": 0.0, "O": 0.39, "Hf": 0.61, "Sm": 0.0, "Ta": 0.0}, "threshold_shift_V": 0.928, "largest_force_left_eV_per_angstrom": 0.104, "dopants": {"Sm": {"effective_coordination_number": 5.88, "oxygen_bond_angstrom": 2.371, "share_of_its_oxygens_on_Si": 0.64, "share_of_its_oxygens_on_Hf": 0.36}, "Ta": {"effective_coordination_number": 4.62, "oxygen_bond_angstrom": 1.917, "share_of_its_oxygens_on_Si": 0.4, "share_of_its_oxygens_on_Hf": 0.3}}, "Si_O_Si_bridges": 37, "oxygens_on_one_Si": 22, "O_O_bonds": 0}, "structure_from_the_learned_potentials": {"cell_angstrom": [10.5, 10.5, 30.0], "elements": "Si O O O O O Si O O O O O Si Si O Si O O O Si O O O Si O Si Si Si O O Si Si O Si Si Si O O O Si Si O Si O O Si O O O O O Si O Si O O O O Si O Si O Si O O O O O O O O O O O O O O O Hf Hf O O O O O Hf Hf Hf Hf O O O O O O O Hf O Hf Hf O Hf O Hf Hf O O O O O Hf O O O O O O Hf O O O Hf O O Hf Hf O Hf O O Hf O Hf Hf O Hf O O O O O O Hf Hf Sm Ta Sm O O O O O Ta O Sm O O Sm O O O Sm Sm O O O", "tags": "1101111100111111100001001000011101100010000010000010101010100010111001111112221212212121112122112122222122211121121221121211111222122122111222111111111111111111111111", "positions_angstrom": [[1.976, 2.217, 15.949], [8.418, 4.25, 11.325], [5.498, 1.942, 7.976], [5.196, 8.348, 12.044], [7.781, 3.493, 15.112], [3.736, 7.113, 10.414], [2.432, 6.529, 9.632], [3.922, 0.467, 18.612], [8.62, 5.064, 6.876], [3.021, 6.167, 8.182], [2.848, 4.697, 12.888], [6.237, 6.088, 11.019], [5.308, 7.4, 10.719], [6.209, 3.126, 15.246], [0.989, 6.475, 12.387], [9.557, 3.068, 11.629], [8.38, 6.942, 14.724], [2.45, 4.68, 5.973], [6.457, 4.384, 8.205], [3.416, 8.642, 6.437], [3.221, 0.674, 7.616], [8.278, 5.945, 9.4], [1.993, 8.897, 7.233], [6.089, 3.212, 7.154], [10.119, 8.431, 13.426], [8.752, 9.887, 7.498], [2.376, 6.126, 6.668], [6.188, 8.374, 7.988], [5.011, 3.895, 6.15], [3.9, 0.383, 12.492], [1.027, 7.641, 13.487], [4.824, 1.224, 11.33], [9.232, 0.253, 6.199], [7.868, 5.739, 10.962], [1.565, 8.054, 18.564], [0.744, 7.982, 7.76], [3.233, 3.182, 7.969], [9.786, 8.64, 7.671], [1.187, 7.563, 9.302], [7.53, 5.58, 7.992], [8.826, 3.444, 6.777], [0.48, 1.343, 7.816], [0.002, 1.269, 6.257], [3.533, 9.895, 5.407], [1.909, 5.209, 10.395], [3.462, 3.5, 6.37], [7.404, 2.807, 6.306], [4.726, 8.61, 7.37], [8.807, 0.345, 8.818], [3.287, 2.171, 5.463], [7.266, 5.234, 17.008], [3.953, 1.818, 8.518], [6.238, 0.498, 11.234], [2.821, 0.724, 6.01], [0.406, 3.862, 12.119], [9.991, 2.781, 5.85], [4.944, 2.705, 11.904], [9.069, 2.975, 8.319], [8.639, 7.766, 13.33], [6.768, 6.92, 7.57], [9.789, 1.638, 8.877], [0.836, 6.633, 6.83], [1.56, 4.997, 11.976], [7.237, 9.408, 7.324], [3.868, 1.3, 10.009], [10.111, 2.113, 10.378], [5.881, 2.769, 16.831], [3.229, 7.18, 5.756], [1.272, 0.677, 5.496], [8.497, 6.847, 11.992], [5.944, 1.719, 14.48], [6.016, 8.336, 9.594], [0.757, 8.593, 19.931], [8.779, 5.412, 20.99], [9.19, 1.901, 20.801], [10.051, 5.424, 24.544], [1.994, 5.43, 24.583], [7.562, 3.682, 22.775], [10.179, 0.245, 17.216], [0.846, 0.174, 24.164], [8.763, 1.887, 17.221], [10.089, 3.673, 22.587], [1.995, 8.923, 24.583], [10.041, 4.935, 16.324], [4.796, 5.436, 24.525], [10.226, 10.405, 20.509], [3.427, 8.928, 23.049], [10.157, 3.938, 20.459], [2.445, 5.242, 19.075], [3.739, 9.107, 20.971], [4.797, 1.935, 24.527], [1.076, 9.076, 17.402], [10.088, 7.176, 22.587], [4.837, 7.18, 22.566], [0.727, 5.72, 20.286], [5.597, 6.092, 19.192], [8.679, 5.431, 23.071], [2.003, 2.841, 17.443], [8.679, 1.932, 23.071], [0.847, 7.176, 24.166], [7.564, 7.183, 22.776], [6.087, 0.184, 24.158], [4.796, 8.933, 24.523], [2.547, 1.904, 19.073], [0.848, 3.675, 24.166], [2.308, 0.176, 22.765], [4.836, 3.679, 22.57], [2.053, 3.46, 14.938], [1.054, 6.597, 17.988], [3.6, 5.47, 20.853], [6.089, 3.682, 24.158], [0.698, 1.217, 15.851], [6.102, 8.768, 19.946], [7.236, 5.433, 24.588], [3.698, 1.852, 20.895], [2.311, 3.679, 22.768], [10.052, 8.932, 24.543], [7.504, 9.012, 18.365], [9.133, 3.719, 18.778], [1.998, 1.925, 24.583], [8.934, 10.491, 19.0], [6.089, 7.183, 24.155], [3.025, 7.456, 19.07], [8.914, 9.311, 16.661], [4.623, 7.324, 20.387], [5.463, 4.703, 17.791], [3.986, 3.612, 18.99], [3.428, 1.928, 23.051], [7.239, 1.935, 24.593], [7.56, 0.185, 22.777], [5.165, 3.335, 20.585], [7.236, 8.935, 24.589], [3.427, 5.431, 23.051], [5.068, 0.05, 20.266], [2.308, 7.178, 22.764], [8.678, 8.934, 23.069], [8.921, 8.907, 21.007], [1.531, 3.472, 19.921], [6.601, 3.606, 19.231], [4.835, 0.182, 22.57], [10.056, 1.925, 24.539], [10.087, 0.172, 22.584], [9.722, 7.096, 20.367], [7.816, 1.934, 19.163], [3.03, 5.535, 15.049], [8.647, 3.936, 16.793], [5.15, 0.519, 16.591], [6.303, 1.66, 20.742], [7.565, 8.98, 13.462], [5.136, 9.738, 14.674], [4.269, 7.337, 14.369], [8.918, 2.026, 12.649], [4.037, 9.052, 13.32], [5.049, 4.199, 14.837], [10.008, 7.213, 16.419], [3.34, 1.364, 15.629], [8.785, 7.422, 18.622], [6.327, 7.837, 15.096], [2.176, 8.744, 13.193], [0.875, 0.769, 19.072], [6.141, 8.79, 16.977], [3.752, 2.653, 13.626], [7.343, 0.693, 12.999], [6.526, 0.449, 18.504], [3.612, 5.401, 17.235], [1.242, 6.98, 14.954]]}, "structure_after_r2SCAN": {"cell_angstrom": [10.5, 10.5, 30.0], "elements": "Si O O O O O Si O O O O O Si Si O Si O O O Si O O O Si O Si Si Si O O Si Si O Si Si Si O O O Si Si O Si O O Si O O O O O Si O Si O O O O Si O Si O Si O O O O O O O O O O O O O O O Hf Hf O O O O O Hf Hf Hf Hf O O O O O O O Hf O Hf Hf O Hf O Hf Hf O O O O O Hf O O O O O O Hf O O O Hf O O Hf Hf O Hf O O Hf O Hf Hf O Hf O O O O O O Hf Hf Sm Ta Sm O O O O O Ta O Sm O O Sm O O O Sm Sm O O O", "tags": "1101111100111111100001001000011101100010000010000010101010100010111001111112221212212121112122112122222122211121121221121211111222122122111222111111111111111111111111", "positions_angstrom": [[1.747, 2.009, 15.851], [8.332, 4.194, 11.288], [5.498, 1.942, 7.976], [5.196, 8.198, 12.104], [7.545, 3.588, 15.352], [3.696, 7.116, 10.431], [2.409, 6.551, 9.623], [3.637, 0.576, 18.885], [8.62, 5.064, 6.876], [3.021, 6.167, 8.182], [2.874, 4.388, 12.749], [6.168, 6.0, 10.958], [5.284, 7.353, 10.714], [5.988, 3.144, 15.471], [1.209, 6.294, 12.82], [9.494, 3.053, 11.616], [8.346, 6.946, 14.797], [2.45, 4.68, 5.973], [6.457, 4.384, 8.205], [3.416, 8.642, 6.437], [3.221, 0.674, 7.616], [8.268, 5.944, 9.41], [1.993, 8.897, 7.233], [6.089, 3.212, 7.154], [10.042, 8.348, 13.333], [8.752, 9.887, 7.498], [2.376, 6.126, 6.668], [6.188, 8.374, 7.988], [5.011, 3.895, 6.15], [3.902, 0.189, 12.351], [0.97, 7.672, 13.642], [4.934, 0.971, 11.261], [9.232, 0.253, 6.199], [7.801, 5.69, 10.949], [1.322, 8.318, 18.835], [0.744, 7.982, 7.76], [3.233, 3.182, 7.969], [9.786, 8.64, 7.671], [1.176, 7.586, 9.305], [7.53, 5.58, 7.992], [8.826, 3.444, 6.777], [0.48, 1.343, 7.816], [0.002, 1.269, 6.257], [3.533, 9.895, 5.407], [1.805, 5.299, 10.442], [3.462, 3.5, 6.37], [7.404, 2.807, 6.306], [4.726, 8.61, 7.37], [8.807, 0.345, 8.818], [3.287, 2.171, 5.463], [6.906, 5.453, 17.118], [3.953, 1.818, 8.518], [6.27, 0.154, 11.059], [2.821, 0.724, 6.01], [0.313, 3.888, 12.108], [9.991, 2.781, 5.85], [5.398, 2.245, 12.152], [9.069, 2.975, 8.319], [8.536, 7.724, 13.36], [6.768, 6.92, 7.57], [9.789, 1.638, 8.877], [0.836, 6.633, 6.83], [1.555, 4.905, 11.994], [7.237, 9.408, 7.324], [3.927, 1.446, 10.064], [10.094, 2.105, 10.388], [5.593, 2.899, 17.056], [3.229, 7.18, 5.756], [1.272, 0.677, 5.496], [8.381, 6.756, 12.055], [5.799, 1.672, 14.812], [5.984, 8.289, 9.594], [0.523, 8.844, 20.202], [8.532, 5.636, 21.207], [8.891, 2.132, 21.036], [9.791, 5.633, 24.768], [1.734, 5.639, 24.807], [7.302, 3.89, 22.999], [9.889, 0.477, 17.44], [0.586, 0.383, 24.388], [8.504, 2.103, 17.481], [9.828, 3.882, 22.811], [1.735, 9.132, 24.807], [9.782, 5.083, 16.618], [4.536, 5.645, 24.749], [9.93, 10.629, 20.734], [3.166, 9.137, 23.273], [9.872, 4.148, 20.659], [2.177, 5.49, 19.296], [3.487, 9.295, 21.21], [4.537, 2.144, 24.751], [0.839, 9.315, 17.659], [9.828, 7.384, 22.811], [4.577, 7.389, 22.791], [0.516, 5.892, 20.64], [5.17, 6.261, 19.305], [8.419, 5.64, 23.295], [2.061, 2.474, 17.369], [8.418, 2.14, 23.295], [0.586, 7.385, 24.39], [7.304, 7.392, 23.0], [5.827, 0.393, 24.383], [4.536, 9.142, 24.747], [2.29, 2.071, 19.215], [0.588, 3.884, 24.39], [2.048, 0.385, 22.989], [4.576, 3.888, 22.794], [1.847, 3.308, 14.917], [0.738, 6.846, 18.359], [3.371, 5.624, 21.091], [5.828, 3.891, 24.382], [0.337, 1.206, 15.893], [5.832, 8.936, 20.172], [6.976, 5.642, 24.812], [3.387, 2.084, 21.107], [2.05, 3.888, 22.992], [9.791, 9.141, 24.767], [7.247, 9.199, 18.601], [8.748, 3.961, 19.033], [1.738, 2.134, 24.807], [8.64, 10.701, 19.243], [5.828, 7.392, 24.38], [2.786, 7.703, 19.278], [8.649, 9.534, 16.899], [4.373, 7.53, 20.6], [5.1, 4.85, 17.911], [3.634, 3.812, 19.167], [3.167, 2.137, 23.275], [6.978, 2.144, 24.817], [7.3, 0.394, 23.001], [4.811, 3.595, 20.776], [6.976, 9.144, 24.813], [3.166, 5.64, 23.275], [4.806, 0.25, 20.495], [2.047, 7.387, 22.988], [8.418, 9.143, 23.294], [8.667, 9.097, 21.237], [1.135, 3.729, 19.747], [6.234, 3.812, 19.404], [4.575, 0.39, 22.794], [9.796, 2.134, 24.764], [9.826, 0.381, 22.808], [9.518, 7.305, 20.586], [7.476, 2.144, 19.408], [2.759, 5.441, 15.011], [8.332, 4.144, 17.033], [4.85, 0.501, 16.709], [5.994, 1.907, 20.961], [7.473, 8.931, 13.547], [5.011, 9.66, 14.706], [4.152, 7.235, 14.388], [8.878, 2.038, 12.676], [3.989, 8.923, 13.334], [4.833, 4.153, 14.934], [9.825, 7.437, 16.599], [3.007, 1.064, 15.405], [8.52, 7.626, 18.88], [6.221, 7.748, 15.28], [2.099, 8.764, 13.264], [0.573, 1.012, 19.325], [5.942, 8.899, 17.166], [3.688, 2.43, 13.571], [7.186, 0.749, 13.004], [6.236, 0.606, 18.76], [3.237, 5.502, 17.346], [1.103, 7.2, 15.192]]}, "notes_on_the_results": {"known_limit": "Where our DFT code holds a lanthanide's 4f shell in the core, it uses pslibrary's PAW files with an added f projector. That projector was set by agreement with VASP, so a repeat in VASP isn't wholly independent. "}, "run_times": ["melt and quench of 2 cells with the learned potential PET-MAD, 64 runs (166 atoms): 3,091 to 5,809 s each on 4 vCPUs (AMD EPYC, Intel Xeon).", "r²SCAN relaxation in our DFT code, 128 runs (166 atoms): 147 to 1,119 s each on 16 vCPUs (AMD EPYC, Intel Xeon).", "HSE06 single point in our DFT code, 4 runs (166 atoms): 480 to 665 s each on 16 vCPUs (AMD EPYC)."]}